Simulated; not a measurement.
{"formula": "CaAgAlF6", "space_group": "P-31c", "property": "band gap under pressure", "method": {"name": "r²SCAN, from cells of slightly less and more volume with the shape and atoms relaxed, at 0 K", "program": "dft", "known_error": "In our tests of r²SCAN on nine mostly stiff crystals without moments, the gap's dE/d ln V was on average 1.0 eV from the measured one and its dE/dP 7 meV per GPa, though a soft crystal's error per GPa can be many times that."}, "notes": ["The remaining notes are on the crystal's structure and ground state.", "r²SCAN puts Cu's and Ag's filled d levels too high, so such a compound's gap is typically 1 to 2 eV too narrow, and can close."], "caution": "Some of these results are doubtful; see the notes after them.", "structure": {"cell": {"a": 5.544, "c": 9.011}, "sites": [["Ag", "2c", "1/3", "2/3", 0.25], ["Ca", "2b", 0, 0, 0], ["Al", "2d", "2/3", "1/3", 0.25], ["F", "12i", 0.0812, 0.3861, 0.6327]], "relaxed_in": "r²SCAN", "starting_structure": "a calculated one from the Open Quantum Materials Database"}, "values": {"gap_slope_with_pressure_meV_per_GPa": 7.8, "gap_slope_with_log_volume_eV": -0.51, "least_direct_gap_slope_with_log_volume_eV": -0.51, "hydrostatic_bulk_modulus_GPa": 65.5}, "ground_state": {"method": "r²SCAN", "program": "dft", "energy_above_hull_meV_per_atom": 48, "band_gap_eV": 3.63, "magnetic_order": "none"}, "notes_on_the_results": {"notes": ["With 2% less and more volume (steps of 0.02 in ln V), and the shape and atoms relaxed, the pressure changes by +1.36 and −1.26 GPa, which is a bulk modulus of 65.5 GPa. Each 1% of volume changes a by 0.10% and c by 0.80%.", "The r²SCAN gap changes by +10 meV when squeezed and by −11 meV when stretched, so dE/d ln V is −0.51 eV and dE/dP is 7.8 meV per GPa.", "The gap stays direct, so the least direct gap has nearly the same slope.", "A slope of under 1 eV in the volume is within the method's error, so even its sign is unsure."]}, "run_times": {"this_property": ["r²SCAN relaxation in a fixed cell, 5 runs (18 atoms, 196 k-points): from 8 s (2 steps) to 18 s (4 steps) on 16 vCPUs, summing to 61 s.", "r²SCAN single point with band energies, 3 runs (18 atoms, 48 k-points, bands at 32 k-points): 12 to 28 s each on 4 vCPUs, summing to 67 s.", "Together these used 21 vCPU-minutes."]}}